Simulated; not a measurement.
{"formula": "Mg5RhIr2", "space_group": "Pbam", "property": "relaxed structure and formation energy", "method": {"name": "r²SCAN", "program": "our DFT code", "known_error": "On alloys and other crystals with few anions or none in our tests, it missed measured formation enthalpies by 0.05 eV per atom and volumes by 1.5% on average. Its competing phases and elements may have used any of our builds. Put on one zero, their energies agreed within 0.13 meV per atom in nine of ten, but about one magnetic run in fifty ended in another state."}, "notes": ["A learned potential took the relaxation's first steps, and DFT finished it. No distortion of lower symmetry was looked for, except any that an order of spins or orbitals brings, so the crystal may be unstable against one.", "The values with spin–orbit coupling rest on a further run, with no atom moved. All the others leave it out. In our tests on six compounds, our DFT code and VASP differed by 0.01 eV per atom on average in the coupling's effect on the formation energy.", "The hull is built from a list of measured and predicted phases of these elements, in the same method. Most of those were relaxed by a learned potential and then loosely by DFT, which in a few left the potential's cell as it was.", "In our tests the cohesive energies of 22 transition metals missed by 0.4 eV per atom on average, and a compound carries its elements' errors in proportion.", "The states at the Fermi level are averaged over about 0.1 eV.", "A label such as Mg1 counts that element's sites, in the structure's order.", "The formation energy is relative to hcp Mg, fcc Rh and fcc Ir.", "Our list of phases has no other structure of this formula, so none was compared."], "structure": {"cell": {"a": 5.454, "b": 10.606, "c": 4.369}, "sites": [["Mg", "2a", 0, 0, 0], ["Mg", "4g", 0.1186, 0.2644, 0], ["Mg", "4h", 0.1662, 0.6076, 0.5], ["Rh", "2c", 0, 0.5, 0], ["Ir", "4h", 0.1614, 0.8652, 0.5]], "relaxed_in": "r²SCAN", "before_relaxation": {"source": "a calculated one from the Alexandria database", "space_group": "Pbam", "cell": {"a": 5.508, "b": 10.738, "c": 4.386}, "sites": [["Mg", "2a", 0, 0, 0], ["Mg", "4g", 0.1126, 0.2639, 0], ["Mg", "4h", 0.1683, 0.6076, 0.5], ["Rh", "2c", 0, 0.5, 0], ["Ir", "4h", 0.1634, 0.8645, 0.5]]}}, "values": {"formation_energy_eV_per_atom": -0.346, "energy_above_hull_meV_per_atom": 53, "cohesive_energy_eV_per_atom": 3.88, "band_gap_eV": 0.0, "states_at_fermi_level_per_eV_per_atom": 0.23, "unenhanced_sommerfeld_coefficient_mJ_per_K2_per_mol_of_atoms": 0.54, "density_g_per_cm3": 8.0, "volume_Å3_per_atom": 15.8, "magnetic_order": "none", "formation_energy_with_spin_orbit_eV_per_atom": -0.329, "band_gap_with_spin_orbit_eV": 0.0, "states_at_fermi_level_with_spin_orbit_per_eV_per_atom": 0.23, "dimensions_of_bonding": 3, "is_polar": false, "nearest_neighbours_Å": {"Mg–Rh": 2.58, "Mg–Ir": 2.71}, "neighbours": {"Mg1": "2 Rh at 2.73 Å, 4 Ir at 2.76 Å and 6 Mg (2 at 2.88 and 4 at 3.06 Å)", "Mg2": "1 Rh at 2.58 Å, 4 Ir (2 at 2.71 and 2 at 3.00 Å) and 7 Mg at 2.74 to 3.01 Å", "Mg3": "2 Rh at 2.63 Å, 4 Ir at 2.72 to 2.77 Å and 7 Mg at 2.91 to 3.06 Å", "Rh": "8 Mg (2 at 2.58, 4 at 2.63 and 2 at 2.73 Å) [cube]", "Ir": "10 Mg at 2.71 to 3.00 Å"}, "shortest_distances_of_other_pairs_Å": {"Rh–Ir": 3.2, "Ir–Ir": 3.36}, "lowest_mixture_of_other_formulas": [{"formula": "MgIr", "space_group": "Cmce", "share_of_atoms": 0.375, "formation_energy_eV_per_atom": -0.401, "structure_is_from": "the Materials Project"}, {"formula": "Mg2Rh", "space_group": "I4/mmm", "share_of_atoms": 0.375, "formation_energy_eV_per_atom": -0.429, "structure_is_from": "the Materials Project"}, {"formula": "Mg3Ir", "space_group": "P6_3cm", "share_of_atoms": 0.25, "formation_energy_eV_per_atom": -0.35, "structure_is_from": "the Materials Project"}], "energy_above_that_mixture_meV_per_atom": 53}, "notes_on_the_results": {"notes": ["No lower state came from starting with parallel spins.", "Its electrons could fill whole bands, but these overlap the next by at least 1.69 eV."]}, "run_times": {"relaxation_and_ground_state": ["The learned potential PET-MAD, first guess at the structure, which DFT may not use (16 atoms): 14 s on 4 vCPUs (AMD EPYC).", "Our DFT code, r²SCAN single point, 2 runs (16 atoms): 21 s (48 k-points, spin-polarised) and 22 s (140 k-points, light settings) on 4 vCPUs (Intel Xeon).", "Our DFT code, r²SCAN single point, 3 runs (16 atoms): from 8 s to 18 s (both of those: 140 k-points, spin-polarised, light settings) on 16 vCPUs, summing to 35 s.", "Our DFT code, r²SCAN relaxation (16 atoms, 168 k-points, 5 steps): 17 s on 16 vCPUs (Intel Xeon).", "Our DFT code, r²SCAN single point with band energies (16 atoms, 180 k-points, bands at 177 k-points): 11 s on 16 vCPUs (AMD EPYC).", "Our DFT code, r²SCAN single point with density of states (16 atoms, 108 k-points, 864-point k-mesh for the density of states): 12 s on 16 vCPUs (AMD EPYC).", "Our DFT code, r²SCAN+SOC single point with density of states (16 atoms, 108 k-points, 864-point k-mesh for the density of states): 60 s on 16 vCPUs (Intel Xeon).", "Together these used 40 vCPU-minutes."]}}